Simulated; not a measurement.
{"formula": "LiCr2AsO6", "space_group": "R3", "property": "magnetic ground state among collinear orders", "method": {"name": "r²SCAN+U (U = 1 eV on Cr)", "program": "dft", "known_error": "On oxides and halides with a U in our tests, it told rightly whether a magnet has a net moment or is an antiferromagnet in 158 of 184, missed measured ordered moments by 0.3 μB on average, and gave an order to 10 of 11 that really have none. Its competing phases and elements may have used any of our builds. Put on one zero, their energies agreed within 0.13 meV per atom in nine of ten, but about one magnetic run in fifty ended in another state."}, "notes": ["The moments are spins alone, and a site's is that within a sphere whose radius is about 0.4 of its atom's shortest bond.", "A label such as Cr1 counts that element's sites, in the structure's order.", "In our tests on oxides, the gap in r²SCAN with a U missed measured ones by 0.5 eV on average, and was about as often too wide as too narrow."], "caution": "Some of these results are doubtful; see the notes after them.", "values": {"magnetic_order": "ferromagnetic", "kind_of_order_is_decided_in_this_method": true, "net_moment_μB_per_formula_unit": 6.0, "magnetisation_T": 0.73, "site_moments_μB": {"Cr1": 2.41, "Cr2": 2.5}, "list_of_orders": [{"order": "parallel spins", "energy_meV_per_magnetic_atom": 0}, {"order": "spins opposed in 1/3 of the Cr1–Cr2 pairs at 3.59 Å, 1/3 at 3.68 Å and 2/3 of the Cr1–Cr1 pairs at 5.34 Å", "energy_meV_per_magnetic_atom": 1.2}, {"order": "spins opposed in 1/3 of the Cr1–Cr2 pairs at 3.59 Å, 1/3 at 3.68 Å and 1/3 of the Cr1–Cr1 pairs at 5.34 Å", "energy_meV_per_magnetic_atom": 1.9}, {"order": "spins opposed in all of the Cr1–Cr2 pairs at 3.59 Å, none at 3.68 Å and all of the Cr1–Cr1 pairs at 5.34 Å", "energy_meV_per_magnetic_atom": 2.3}]}, "structure": {"cell": {"a": 4.936, "c": 13.543}, "sites": [["Li", "3a", 0, 0, 0], ["Cr", "3a", 0, 0, 0.2145], ["Cr", "3a", 0, 0, 0.7202], ["As", "3a", 0, 0, 0.5247], ["O", "9b", 0.0233, 0.3371, 0.1258], ["O", "9b", 0.0502, 0.6772, 0.282]], "relaxed_in": "r²SCAN+U (U = 1 eV on Cr)", "starting_structure": "a calculated one from the Alexandria database"}, "ground_state": {"method": "r²SCAN+U", "program": "dft", "energy_above_hull_meV_per_atom": 29}, "notes_on_the_results": {"notes": ["By their coarse meshes of k-points, the list's energies can be several meV off.", "This is the lowest state found from ten collinear starts. The list's distances and energies, per Cr, are from rougher runs with fewer k-points, on the structure relaxed from parallel spins. With the two compared states relaxed and with the full k-points, the best other state lies 0.7 meV per Cr higher. The list leaves out further states, from +3.4 up."]}}